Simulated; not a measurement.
{"formula": "PbMnH2Cl8", "space_group": "C2/m", "property": "band gap", "method": {"name": "HSE06, without phonons or spin–orbit coupling, but for the values that name the coupling", "program": "dft", "known_error": "In our tests on 44 magnetic insulators of 3d metals, HSE06 missed the measured gap, mostly an edge of absorption, by 0.7 eV on average, and was usually too wide."}, "notes": ["Whether the gap is direct is judged in the zone of the magnetic cell, which is twice as large as the crystal's primitive cell and folds its bands.", "That is with the moments along c, and is only an estimate, since a magnet's band edges may be other states in the two methods.", "The remaining notes are on the crystal's structure and ground state.", "r²SCAN+U+rVV10 can choose the wrong magnetic order, or give one to a crystal that really has none."], "values": {"band_gap_eV": 1.8, "gap_type": "direct", "least_direct_gap_eV": 1.8, "band_gap_with_spin_orbit_eV": 1.77, "sizes_of_the_largest_moments_within_atomic_spheres_μB": {"Mn": 3.13}}, "structure": {"cell": {"a": 10.005, "b": 7.105, "c": 7.83, "beta": 96.49}, "sites": [["Pb", "2a", 0, 0, 0], ["Mn", "2c", 0, 0, 0.5], ["H", "4i", 0.2679, 0, 0.7784], ["Cl", "4i", 0.2284, 0, 0.5311], ["Cl", "4i", 0.2961, 0, 0.9529], ["Cl", "8j", 0.0025, 0.2336, 0.7035]], "relaxed_in": "r²SCAN+U+rVV10 (U = 1.7 eV on Mn)", "starting_structure": "a calculated one from the Alexandria database"}, "ground_state": {"method": "r²SCAN+U+rVV10", "program": "dft", "energy_above_hull_meV_per_atom": 54, "band_gap_eV": 1.04, "band_gap_with_spin_orbit_eV": 1.01, "magnetic_order": "antiferromagnetic"}, "notes_on_the_results": {"notes": ["The gap with spin–orbit coupling is HSE06's, less the 0.03 eV that the coupling takes from the gap in r²SCAN+U+rVV10 on this structure.", "The remaining notes are on the crystal's structure and ground state.", "The crystal's relaxation began in space group P-1 with 12 atoms in the primitive cell, and ended within 0.03 Å of the higher symmetry of space group C2/m."]}, "run_times": {"this_property": ["HSE06 single point with band energies (24 atoms, 18 k-points, bands at 10 k-points, spin-polarised): 89 s on 32 vCPUs (Intel Xeon)."]}}